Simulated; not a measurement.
{"formula": "Sr2ScGaO5", "space_group": "Ima2", "property": "point defect", "of": {"defect": "Li on Sr's site"}, "method": {"name": "DD-RSH-CAM supercell at one k-point, with the atoms held where r²SCAN left them after a search in PBEsol, and corrected for its size", "program": "VASP 6.6.1, with our DFT code for the band gap and the permittivities, and pydefect 0.10.1 for the correction", "known_error": "Four deep acceptors' levels were 0.4 to 1.2 eV deeper than measured."}, "notes": ["Charges from +1 to −1 were calculated, in a supercell of 90 atoms whose images lie 11.8 Å apart. There, at one mean-value k-point, away from Γ, VASP relaxed eleven defect structures with PBEsol, and then, with r²SCAN, the best at each charge that the defect held. A relaxation stops, often at its first step in the second functional, once it is predicted to gain under 4 meV more in the first or 8 meV in the second, and that gain is counted. One that runs out of steps may have up to 50 meV left. The size correction (after Kumagai and Oba) uses a static permittivity of 12 to 21 by axis.", "VASP then ran DD-RSH-CAM on four of the defect's structures and on the perfect cell, with the atoms held. Those are the states that were stable in r²SCAN or might become so, and the hybrid hasn't tested any other charge. The valence-band top is the perfect cell's highest level, moved by r²SCAN's step from its k-point to the true top, and the gap of 6.0 eV is DD-RSH-CAM's by our DFT code. DD-RSH-CAM's share of exact exchange falls from 100% at short range to 27% at long range, which is the inverse of the crystal's electronic permittivity, and is half way between at 0.3 Å.", "Only the nearest neighbours are listed, so longer bonds may be left out.", "In our tests on nine oxides of Zn, Cd or main-group metals, DD-RSH-CAM's gap was always wider than the measured one, by 0.7 eV on average. So this gap may be too wide, and levels may lie nearer one edge or both than is given.", "The remaining notes are on the crystal's structure and ground state.", "The gap in r²SCAN is typically 20 to 30% too narrow, by our tests."], "caution": "Some of these results are doubtful; see the notes after them.", "values": {"host_band_gap_eV": 6.0, "stable_charges": [0, -1], "further_charges_may_be_stable": true, "transition_levels": [{"charges": "0/-1", "above_valence_band_eV": 1.46, "below_conduction_band_eV": 4.54}]}, "structure": {"cell": {"a": 15.112, "b": 5.925, "c": 5.697}, "sites": [["Sr", "8c", 0.1116, 0.0205, 0], ["Sc", "4a", 0, 0, 0.4937], ["Ga", "4b", 0.25, 0.5722, 0.0238], ["O", "4b", 0.25, 0.6592, 0.3447], ["O", "8c", 0.012, 0.7465, 0.2459], ["O", "8c", 0.1441, 0.0663, 0.4721]], "relaxed_in": "r²SCAN", "starting_structure": "a calculated one from the Materials Project"}, "ground_state": {"method": "r²SCAN", "program": "our DFT code", "energy_above_hull_meV_per_atom": 0, "magnetic_order": "none"}, "notes_on_the_results": {"notes": ["As the Fermi level rises through the gap, the defect's charge goes from 0 to −1. (0/−1) lies 1.46 eV above the valence-band top and 4.54 eV below the conduction-band bottom. No positive state was found to be stable in the gap (but no starting structure put a second hole into the first one's distortion).", "Counting from the valence-band top, the study from r²SCAN's energies, in HSE06's gap of 4.5 eV, has (0/−1) at 0.85 eV. That puts (0/−1) 3.65 eV below HSE06's conduction-band bottom. That study's energy at a charge of 0 isn't plain r²SCAN's, whose self-interaction tends to spread a carrier. The trapped hole's energy is taken from its orbital, as calculated in the same structure without that carrier.", "At a charge of −1, it has 4 O at 2.00 to 2.48 Å, where Sr had 7 O at 2.50 to 2.75 Å (of which 4 O are now 2.88 to 3.78 Å away), and lies 0.9 Å off the site. At a charge of 0, with one unpaired electron and 87% of the atoms' spin on two O, it has 4 O at 1.99 to 2.56 Å, where Sr had 7 O at 2.50 to 2.75 Å (of which 4 O are now 2.83 to 3.76 Å away), and lies 0.9 Å off the site.", "At a charge of +1, DD-RSH-CAM leaves a force of 1.3 eV/Å, net of any in the perfect cell, on an atom of a localised state that misses being stable by 0.33 eV, so that state might gain up to some tenths of an eV by relaxing. With self-interaction taken out, the study in r²SCAN traps a hole 0.85 eV from the valence-band top, at a charge of 0. Methods can differ by half an eV or more on such a carrier, even on one structure."]}, "run_times": {"this_property": ["Our DFT code, r²SCAN DFPT permittivity and Born charges with their ground state (18 atoms, 32 k-points, further k-points of its own for the field's response): 38 s on 4 vCPUs (AMD EPYC 9R45).", "Our DFT code, RPA@r²SCAN dielectric matrix at one q-point with its ground state (18 atoms, 4 k-points, 1,064 empty bands, 150 eV screening cutoff): 39 s on 16 vCPUs (AMD EPYC).", "Our DFT code, DD-RSH-CAM single point (18 atoms, 32 k-points): 53 s on 16 vCPUs (AMD EPYC 9R45).", "Our DFT code, r²SCAN single point (18 atoms, 32 k-points): 11 s on 4 vCPUs (AMD EPYC).", "Our DFT code, HSE06 single point (18 atoms, 32 k-points): 54 s on 16 vCPUs (AMD EPYC).", "Our DFT code, r²SCAN single point with band energies (18 atoms, 75 k-points, bands at 4 k-points): 16 s on 4 vCPUs (AMD EPYC).", "Our DFT code, r²SCAN DFPT Γ-point phonons, permittivity and Born charges with their ground state (18 atoms, 32 k-points, further k-points of its own for the field's response): 6.7 min on 4 vCPUs (AMD EPYC 7R43).", "pydefect, finite-size charge corrections, 27 runs: 2 to 4 s each on 4 vCPUs, summing to 68 s.", "Its runs, timed or not, include those on the perfect crystal, and the semilocal search for the defect's structures."]}}